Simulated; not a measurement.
{"material": "amorphous SiO₂/largely crystalline HfO₂ with an oxide layer of 75% P and 25% Ge", "family": "dipole layers between amorphous silica and largely crystalline hafnia", "design": {"dopant": "P", "codopant": "Ge", "share": 25}, "added_cations_1e14_per_cm2": {"Ge": 1.81, "P": 5.44}, "method": "Learned potentials made this structure. NEP89 quenched the two films, and PET-MAD relaxed them, and then, with every mass set to 25 u, melted the middle of the stack at 5000 K, held it at 3200 K for 4.5 ps, cooled it to 1400 K in 9 ps and then to 100 K, and relaxed it. r²SCAN at 500 eV (PAW, Γ point, dipole correction) then relaxed it for up to 12 steps, towards 0.12 eV/Å. Atoms tagged 0 stayed where the potentials put them, and those tagged 2 moved as one body. The undoped stacks' and crystalline oxides' values were calculated beforehand in the DFT code, with the same PAW files. A threshold shift is the vacuum step of a blank, which is the same stack with a layer of HfO₂, less this stack's. In trials with P alone, no chain of bonds joined the silica to the hafnia in 3 of 16 cells. The shift of such a cell is that of two separate faces with the oxide between them, and not of a bonded gate stack.", "check_against_measurements": "This method missed its check: for six elements, differences between mean shifts were 0.32 V off, where 0.25 was allowed and predicting no change gives 0.44. That supports a large change's direction, and not its size. The other quantities are unchecked. No measured shift was compared for Ge. No measured shift was compared for P.", "limits": "There is no silicon channel, gate metal or fixed charge, and the layer was put at the interface by hand. The potentials have no explicit long-range electrostatics. PET-MAD's energies favour large dipoles more than r²SCAN's do, so it probably exaggerates differences between layers. The slab's free faces can set its gap. The melt's height is fixed by an assumed volume for each oxide, which the added thickness mostly repeats.", "note": "This is one small glass. Its step scatters from glass to glass by 0.6 to 1.2 V, depending on the layer, so only the mean of many is a prediction. A state's shares are as the DFT code divides it among the atoms, and another division would give other shares.", "zero_of_the_shifts": "The blank only adds HfO₂ to HfO₂, which should shift nothing, yet its vacuum step lies 0.26 ± 0.05 V from that of the stack with no layer, for an unknown cause. So the zero of these shifts is unsure by about that much, and those from the blank were mostly more negative than the measured ones. This layer's mean shift is negative from the blank and positive from the stack with no layer, so the calculation doesn't show which way it moves a threshold.", "threshold_shift_of_all_cells_V": {"mean": -0.185, "standard_error": 0.107, "cells": 119, "mean_from_the_stack_with_no_layer": 0.08}, "r2SCAN": {"vacuum_step_hafnia_less_silica_eV": -0.401, "slab_gap_eV": 4.115, "highest_filled_state_shares": {"Si": 0.0, "O": 0.96, "Hf": 0.04, "Ge": 0.0, "P": 0.0}, "lowest_empty_state_shares": {"Si": 0.0, "O": 0.48, "Hf": 0.49, "Ge": 0.01, "P": 0.01}, "threshold_shift_V": -1.078, "largest_force_left_eV_per_angstrom": 0.074, "dopants": {"Ge": {"effective_coordination_number": 4.24, "oxygen_bond_angstrom": 1.773, "share_of_its_oxygens_on_Si": 0.22, "share_of_its_oxygens_on_Hf": 0.44}, "P": {"effective_coordination_number": 3.94, "oxygen_bond_angstrom": 1.537, "share_of_its_oxygens_on_Si": 0.21, "share_of_its_oxygens_on_Hf": 0.67}}, "Si_O_Si_bridges": 44, "oxygens_on_one_Si": 8, "O_O_bonds": 0}, "structure_from_the_learned_potentials": {"cell_angstrom": [10.5, 10.5, 30.0], "elements": "Si O Si O O O O O O Si O O Si O O O Si O O O Si O O O Si O O O O O Si O Si Si Si Si Si Si O O O O O Si Si O O O Si O O Si O Si Si O O Si O Si O O O O Si O O O O O Si O O Hf O O O O O O O O Hf Hf O Hf O O Hf O O O O O O O O O Hf Hf Hf Hf Hf Hf Hf O Hf O O O O O Hf Hf Hf Hf O O O Hf O O O Hf O O O Hf O O O O O Hf Hf O O O O Hf O Hf O O O Ge O P P O O P O O O O O O O O P Ge O P O O O O O O P", "tags": "001010011000010001111111000001010000111000110110110101100110010001101110211221221112112121212112221212111221111211212211222211222212122112121221111111111111111111111111111", "positions_angstrom": [[4.132, 8.754, 5.9], [2.688, 8.373, 5.199], [8.301, 10.009, 12.728], [7.721, 10.191, 6.262], [4.798, 9.903, 18.294], [3.812, 10.216, 6.508], [1.936, 1.716, 6.019], [4.652, 2.126, 10.203], [3.649, 9.214, 12.228], [5.612, 3.394, 6.612], [0.353, 2.418, 8.109], [10.269, 0.332, 6.615], [8.254, 7.881, 8.436], [9.506, 2.808, 10.285], [8.756, 3.938, 7.871], [3.432, 5.638, 8.319], [9.342, 2.672, 8.702], [2.28, 3.147, 10.249], [2.023, 7.214, 12.108], [7.058, 2.613, 10.647], [3.478, 7.741, 11.586], [5.499, 4.644, 10.676], [3.088, 3.685, 12.779], [1.232, 6.378, 9.769], [0.407, 1.832, 6.57], [3.043, 1.366, 8.288], [9.001, 9.326, 8.419], [4.945, 4.82, 6.189], [0.233, 7.231, 5.52], [7.843, 8.627, 12.079], [9.237, 6.753, 5.959], [3.421, 7.787, 9.953], [8.638, 3.799, 6.244], [2.546, 6.866, 8.944], [3.883, 5.871, 6.764], [1.753, 7.31, 6.046], [0.852, 6.392, 11.34], [10.27, 2.668, 13.5], [1.129, 10.028, 12.644], [9.83, 2.774, 5.743], [2.514, 5.866, 5.868], [5.71, 3.415, 8.217], [0.838, 2.437, 12.332], [1.846, 3.564, 11.75], [7.04, 8.724, 6.043], [2.008, 5.06, 16.011], [9.569, 9.509, 13.729], [8.46, 1.379, 8.224], [5.758, 3.242, 9.873], [8.692, 0.59, 11.559], [4.424, 7.41, 6.789], [8.283, 7.219, 11.433], [5.634, 8.903, 5.238], [5.771, 5.568, 11.992], [8.447, 2.195, 11.351], [9.16, 6.843, 7.582], [8.917, 5.226, 5.531], [3.12, 1.811, 9.828], [7.949, 7.289, 9.866], [3.354, 1.25, 6.72], [6.888, 8.104, 7.564], [0.917, 4.87, 11.819], [7.098, 3.296, 5.947], [4.581, 2.198, 6.208], [8.854, 0.055, 7.374], [10.428, 1.215, 14.27], [2.625, 0.607, 10.787], [1.863, 7.658, 7.666], [7.314, 6.073, 12.014], [4.708, 6.787, 12.018], [2.692, 0.02, 12.284], [8.114, 7.74, 5.296], [9.123, 1.53, 24.747], [6.669, 1.445, 15.057], [10.248, 8.658, 20.112], [6.314, 1.528, 24.797], [9.124, 5.033, 24.745], [0.143, 3.888, 14.531], [1.384, 3.279, 22.986], [3.879, 8.529, 24.748], [8.796, 2.847, 12.831], [2.39, 0.406, 19.238], [4.068, 9.898, 20.488], [10.418, 10.277, 24.374], [5.623, 5.764, 15.781], [7.289, 4.948, 19.128], [3.874, 1.535, 24.743], [5.546, 5.826, 18.546], [7.752, 1.53, 23.274], [1.978, 8.79, 17.614], [3.915, 6.778, 22.788], [8.088, 3.15, 18.624], [9.13, 8.531, 24.748], [4.251, 7.454, 17.119], [5.339, 8.499, 20.156], [3.871, 5.033, 24.749], [6.313, 5.028, 24.798], [3.909, 3.286, 22.788], [3.917, 5.539, 17.179], [5.168, 6.78, 24.374], [6.78, 1.77, 19.485], [2.503, 5.031, 23.272], [9.449, 1.95, 17.578], [9.155, 6.986, 20.78], [1.375, 7.87, 19.225], [6.634, 3.28, 22.984], [10.421, 6.78, 24.37], [3.46, 3.861, 18.76], [8.4, 1.603, 16.066], [7.742, 1.317, 21.151], [7.88, 7.102, 19.119], [9.16, 3.278, 22.79], [4.138, 3.245, 20.612], [5.735, 7.88, 18.272], [7.751, 5.03, 23.274], [9.043, 10.263, 20.65], [9.163, 10.278, 22.79], [1.065, 5.03, 24.795], [4.954, 1.3, 20.384], [1.635, 4.629, 19.424], [1.064, 1.529, 24.801], [6.32, 8.531, 24.8], [6.638, 10.279, 22.982], [5.164, 3.28, 24.372], [5.164, 2.025, 13.931], [0.304, 0.743, 20.686], [6.639, 6.781, 22.987], [5.171, 10.278, 24.372], [1.387, 10.28, 22.986], [3.914, 10.276, 22.791], [2.647, 4.686, 21.075], [9.164, 6.781, 22.788], [2.391, 6.211, 18.469], [2.506, 8.531, 23.274], [2.5, 1.53, 23.275], [2.533, 1.82, 21.133], [8.031, 5.282, 20.946], [1.39, 6.782, 22.98], [0.43, 0.69, 17.332], [10.414, 3.278, 24.374], [8.384, 0.543, 18.828], [7.756, 8.53, 23.275], [1.071, 8.528, 24.797], [7.99, 8.624, 21.218], [2.096, 2.627, 15.306], [1.755, 10.267, 16.836], [0.974, 2.629, 19.34], [8.523, 7.105, 17.6], [1.197, 3.817, 15.75], [0.314, 6.093, 19.984], [8.357, 5.591, 17.365], [4.774, 0.439, 17.156], [2.935, 0.99, 13.503], [5.604, 10.442, 15.977], [2.526, 8.602, 20.756], [9.923, 7.614, 17.602], [5.485, 1.71, 17.648], [3.312, 0.66, 16.655], [5.641, 4.77, 13.408], [6.013, 3.615, 20.067], [0.385, 10.264, 13.973], [3.534, 2.581, 14.104], [6.815, 3.566, 15.271], [1.514, 1.364, 20.038], [7.408, 7.974, 16.977], [7.26, 0.225, 13.663], [9.865, 6.949, 11.654], [4.274, 3.897, 15.353], [1.217, 9.755, 15.136], [0.332, 3.487, 16.968], [5.675, 4.507, 14.948]]}, "structure_after_r2SCAN": {"cell_angstrom": [10.5, 10.5, 30.0], "elements": "Si O Si O O O O O O Si O O Si O O O Si O O O Si O O O Si O O O O O Si O Si Si Si Si Si Si O O O O O Si Si O O O Si O O Si O Si Si O O Si O Si O O O O Si O O O O O Si O O Hf O O O O O O O O Hf Hf O Hf O O Hf O O O O O O O O O Hf Hf Hf Hf Hf Hf Hf O Hf O O O O O Hf Hf Hf Hf O O O Hf O O O Hf O O O Hf O O O O O Hf Hf O O O O Hf O Hf O O O Ge O P P O O P O O O O O O O O P Ge O P O O O O O O P", "tags": "001010011000010001111111000001010000111000110110110101100110010001101110211221221112112121212112221212111221111211212211222211222212122112121221111111111111111111111111111", "positions_angstrom": [[4.132, 8.754, 5.9], [2.688, 8.373, 5.199], [8.143, 9.938, 12.628], [7.721, 10.191, 6.262], [4.699, 9.644, 18.051], [3.812, 10.216, 6.508], [1.936, 1.716, 6.019], [4.539, 2.199, 10.224], [3.572, 9.163, 12.236], [5.612, 3.394, 6.612], [0.353, 2.418, 8.109], [10.269, 0.332, 6.615], [8.254, 7.881, 8.436], [9.419, 2.783, 10.286], [8.756, 3.938, 7.871], [3.432, 5.638, 8.319], [9.342, 2.672, 8.702], [2.12, 3.086, 10.237], [2.012, 7.108, 12.105], [6.961, 2.535, 10.599], [3.454, 7.684, 11.604], [5.49, 4.669, 10.605], [2.898, 3.587, 12.766], [1.227, 6.365, 9.758], [0.407, 1.832, 6.57], [3.043, 1.366, 8.288], [9.001, 9.326, 8.419], [4.945, 4.82, 6.189], [0.233, 7.231, 5.52], [7.658, 8.56, 11.986], [9.237, 6.753, 5.959], [3.419, 7.762, 9.967], [8.638, 3.799, 6.244], [2.546, 6.866, 8.944], [3.883, 5.871, 6.764], [1.753, 7.31, 6.046], [0.803, 6.36, 11.32], [10.076, 2.49, 13.471], [0.995, 9.903, 12.474], [9.83, 2.774, 5.743], [2.514, 5.866, 5.868], [5.71, 3.415, 8.217], [0.644, 2.376, 12.289], [1.662, 3.498, 11.732], [7.04, 8.724, 6.043], [1.744, 4.969, 15.792], [9.42, 9.358, 13.563], [8.46, 1.379, 8.224], [5.696, 3.239, 9.855], [8.589, 0.492, 11.445], [4.424, 7.41, 6.789], [8.231, 7.171, 11.408], [5.634, 8.903, 5.238], [5.752, 5.524, 11.961], [8.338, 2.101, 11.294], [9.16, 6.843, 7.582], [8.917, 5.226, 5.531], [3.038, 1.803, 9.831], [7.934, 7.221, 9.831], [3.354, 1.25, 6.72], [6.888, 8.104, 7.564], [0.77, 4.83, 11.779], [7.098, 3.296, 5.947], [4.581, 2.198, 6.208], [8.854, 0.055, 7.374], [10.308, 1.02, 14.161], [2.582, 0.547, 10.737], [1.863, 7.658, 7.666], [7.306, 5.993, 12.007], [4.706, 6.756, 12.029], [2.569, -0.065, 12.225], [8.114, 7.74, 5.296], [8.734, 1.131, 24.485], [6.47, 1.298, 15.047], [9.892, 8.245, 19.899], [5.925, 1.128, 24.535], [8.735, 4.633, 24.482], [-0.116, 3.676, 14.548], [0.995, 2.88, 22.723], [3.49, 8.129, 24.486], [8.615, 2.705, 12.799], [2.084, 0.105, 18.902], [3.706, 9.554, 20.27], [10.029, 9.878, 24.111], [5.451, 5.711, 15.577], [6.931, 4.59, 18.88], [3.485, 1.136, 24.481], [5.195, 5.519, 18.295], [7.362, 1.13, 23.012], [1.628, 8.478, 17.414], [3.526, 6.379, 22.526], [7.811, 2.821, 18.473], [8.741, 8.132, 24.485], [3.947, 7.273, 16.931], [4.965, 8.156, 19.927], [3.482, 4.633, 24.486], [5.924, 4.629, 24.536], [3.52, 2.887, 22.526], [3.616, 5.374, 16.926], [4.779, 6.38, 24.112], [6.465, 1.417, 19.233], [2.114, 4.631, 23.01], [9.251, 1.67, 17.492], [8.814, 6.583, 20.538], [1.004, 7.477, 18.96], [6.245, 2.88, 22.722], [10.032, 6.38, 24.107], [3.08, 3.429, 18.52], [8.273, 1.516, 15.899], [7.368, 0.904, 20.89], [7.545, 6.726, 18.876], [8.771, 2.879, 22.528], [3.765, 2.871, 20.343], [5.48, 7.578, 18.068], [7.362, 4.63, 23.011], [8.695, 9.851, 20.41], [8.774, 9.878, 22.528], [0.675, 4.631, 24.533], [4.617, 0.949, 20.093], [1.271, 4.232, 19.106], [0.675, 1.129, 24.539], [5.931, 8.132, 24.537], [6.248, 9.879, 22.72], [4.774, 2.88, 24.109], [4.924, 1.854, 13.974], [0.011, 0.239, 20.412], [6.25, 6.381, 22.725], [4.782, 9.878, 24.11], [0.998, 9.88, 22.723], [3.525, 9.877, 22.529], [2.233, 4.261, 20.807], [8.775, 6.382, 22.525], [2.111, 5.865, 18.28], [2.117, 8.131, 23.012], [2.111, 1.131, 23.012], [2.183, 1.392, 20.872], [7.634, 4.908, 20.7], [1.001, 6.382, 22.718], [0.232, 0.49, 17.008], [10.025, 2.879, 24.112], [8.132, 0.224, 18.577], [7.366, 8.13, 23.013], [0.681, 8.129, 24.535], [7.617, 8.228, 20.95], [1.918, 2.502, 15.319], [1.562, 9.996, 16.68], [0.532, 2.219, 19.162], [8.225, 6.745, 17.368], [0.981, 3.678, 15.701], [-0.058, 5.681, 19.703], [8.02, 5.246, 17.106], [4.629, 0.054, 16.821], [2.683, 0.913, 13.453], [5.452, 10.036, 15.661], [2.155, 8.278, 20.468], [9.644, 7.206, 17.41], [5.364, 1.38, 17.199], [3.155, 0.277, 16.391], [5.561, 4.593, 13.282], [5.638, 3.253, 19.753], [0.252, 10.078, 13.821], [3.317, 2.47, 14.087], [6.588, 3.433, 15.245], [1.165, 0.958, 19.78], [7.172, 7.692, 16.766], [7.144, 0.208, 13.559], [9.829, 6.976, 11.622], [4.071, 3.862, 15.229], [1.073, 9.494, 14.947], [0.203, 3.399, 16.998], [5.515, 4.41, 14.837]]}, "run_times": ["melt and quench of 2 cells with the learned potential PET-MAD, 64 runs (171 atoms): 2,592 to 8,457 s each on 4 vCPUs (AMD EPYC, Intel Xeon).", "r²SCAN relaxation, 127 runs (171 atoms): 116 to 1,870 s each on 16 vCPUs (AMD EPYC, Intel Xeon).", "HSE06 single point, 4 runs (171 atoms): 499 to 594 s each on 16 vCPUs (AMD EPYC)."]}